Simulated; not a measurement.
{"formula": "KTlCdCl4", "space_group": "P2_1/m", "property": "relaxed structure and formation energy", "method": {"name": "r²SCAN+rVV10", "program": "our DFT code"}, "notes": ["A learned potential took the relaxation's first steps, and DFT finished it. No distortion of lower symmetry was looked for, except any that an order of spins or orbitals brings, so the crystal may be unstable against one.", "The values with spin–orbit coupling rest on a further run, with no atom moved. All the others leave it out. In our tests on six compounds, our DFT code and VASP differed by 0.01 eV per atom on average in the coupling's effect on the formation energy.", "The hull is built from a list of measured and predicted phases of these elements, in the same method. Most of those were relaxed by a learned potential and then loosely by DFT, which in a few left the potential's cell as it was.", "Without spin–orbit coupling, which lowers free atoms of Tl, Pb, Bi and Po, the cohesive energy is too high.", "A label such as Cl1 counts that element's sites, in the structure's order.", "The formation energy is relative to bcc K, hcp Tl, hcp Cd and Cl₂ molecules.", "Our list of phases has no other structure of this formula, so none was compared.", "Without spin–orbit coupling, the gap in r²SCAN+rVV10 of a halide of Tl or Pb is typically about 10% too narrow.", "With spin–orbit coupling a gap in r²SCAN+rVV10 is usually too narrow, so it needn't be nearer the real one than the gap without."], "structure": {"cell": {"a": 7.319, "b": 7.016, "c": 8.579, "beta": 108.19}, "sites": [["K", "2e", 0.2231, 0.25, 0.0636], ["Tl", "2e", 0.2512, 0.25, 0.5584], ["Cd", "2e", 0.7614, 0.25, 0.1967], ["Cl", "2e", 0.5594, 0.25, 0.9074], ["Cl", "2e", 0.5748, 0.25, 0.388], ["Cl", "4f", -0.0022, 0.01, 0.7505]], "relaxed_in": "r²SCAN+rVV10", "before_relaxation": {"source": "a calculated one from the Alexandria database", "space_group": "P2_1/m", "cell": {"a": 7.556, "b": 7.464, "c": 8.758, "beta": 107.81}, "sites": [["K", "2e", 0.2082, 0.25, 0.0581], ["Tl", "2e", 0.2515, 0.25, 0.5632], ["Cd", "2e", 0.747, 0.25, 0.1924], ["Cl", "2e", 0.5466, 0.25, 0.9086], ["Cl", "2e", 0.5519, 0.25, 0.373], ["Cl", "4f", 0.019, 0.0004, 0.7524]]}}, "values": {"formation_energy_eV_per_atom": -1.57, "energy_above_hull_meV_per_atom": 75, "cohesive_energy_eV_per_atom": 2.98, "band_gap_eV": 4.19, "gap_is_direct": false, "least_direct_gap_eV": 4.31, "density_g_per_cm3": 3.95, "volume_Å3_per_atom": 29.9, "magnetic_order": "none", "formation_energy_with_spin_orbit_eV_per_atom": -1.543, "band_gap_with_spin_orbit_eV": 4.07, "least_direct_gap_with_spin_orbit_eV": 4.18, "dimensions_of_bonding": 3, "is_polar": false, "nearest_neighbours_Å": {"Cd–Cl": 2.44, "Tl–Cl": 3.14, "K–Cl": 3.15}, "neighbours": {"K": "8 Cl (6 at 3.15 to 3.18 and 2 at 3.83 Å) and 1 Cd at 3.74 Å", "Tl": "8 Cl (6 at 3.14 to 3.30 and 2 at 3.71 Å)", "Cd": "4 Cl (1 at 2.44, 1 at 2.46 and 2 at 2.48 Å) [CdCl₄ tetrahedron, angles 95 to 113°]", "Cl1": "1 Cd at 2.46 Å, 1 Tl at 3.14 Å and 3 K (1 at 3.15 and 2 at 3.83 Å)", "Cl2": "1 Cd at 2.44 Å, 1 K at 3.15 Å and 3 Tl (1 at 3.15 and 2 at 3.71 Å)", "Cl3": "1 Cd at 2.48 Å, 2 K at 3.16 and 3.18 Å and 2 Tl at 3.26 and 3.30 Å"}, "shortest_distances_of_other_pairs_Å": {"Tl–Cd": 3.94}, "lowest_mixture_of_other_formulas": [{"formula": "KCdCl3", "space_group": "Pnma", "share_of_atoms": 0.714, "formation_energy_eV_per_atom": -1.818, "structure_is_from": "the Materials Project"}, {"formula": "TlCl", "space_group": "Pm-3m", "share_of_atoms": 0.286, "formation_energy_eV_per_atom": -1.214, "structure_is_from": "the Materials Project"}], "energy_above_that_mixture_meV_per_atom": 75}, "notes_on_the_results": {"notes": ["Through its 8 Cl, Tl shares edges with 4 Tl and 3 Cd, and corners with 2 Tl and 2 Cd. Through its 4 Cl, Cd shares edges with 3 Tl, and corners with 2 Tl. That count leaves out K.", "No moments survive from a start with parallel spins.", "The band gap is indirect, from a point near k = (0, 0.38, 0.5) to the zone-boundary point k = (0, 0, 0.5). The least direct gap lies at the zone-boundary point k = (0, 0, 0.5). Here k is in the reciprocal axes of the conventional cell."], "on_the_method": {"known_error": "On compounds with a large volume per atom in our tests, it missed measured formation enthalpies by 0.06 eV per atom and volumes by 1.7% on average. Its competing phases and elements may have used any of our builds. Put on one zero, their energies agreed within 0.13 meV per atom in nine of ten, but about one magnetic run in fifty ended in another state."}}, "run_times": {"relaxation_and_ground_state": ["The learned potential PET-MAD, first guess at the structure, which DFT may not use (14 atoms): 10 s on 4 vCPUs (AMD EPYC).", "Our DFT code, r²SCAN+rVV10 single point, 2 runs (14 atoms): 11 s (16 k-points) and 28 s (24 k-points, spin-polarised) on 4 vCPUs (Intel Xeon).", "Our DFT code, r²SCAN+rVV10 relaxation, 2 runs (14 atoms): 15 s (96 k-points, 2 steps) and 16 s (24 k-points, 7 steps) on 16 vCPUs (Intel Xeon).", "Our DFT code, r²SCAN+rVV10 single point with band energies, 2 runs (14 atoms, 24 k-points): 8 s (bands at 77 k-points) and 10 s (bands at 19 k-points) on 16 vCPUs.", "Our DFT code, r²SCAN+rVV10 single point with band energies (14 atoms, 24 k-points, bands at 8 k-points): 17 s on 4 vCPUs (Intel Xeon).", "Our DFT code, r²SCAN+rVV10+SOC single point with band energies, 2 runs (14 atoms, 16 k-points): 18 s (with a search for the band edges over many further k-points) and 25 s (bands at 14 k-points) on 16 vCPUs (Intel Xeon).", "Together these used 29 vCPU-minutes."]}}